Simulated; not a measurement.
{"formula": "Ti5Fe6Al", "space_group": "Immm", "property": "plasma frequency and Fermi velocity", "method": {"name": "r²SCAN", "program": "The DFT code and BoltzTraP2 26.3.1", "known_error": "In our tests on 28 metals, its plasma frequencies missed the measured ones by 13% in the median and were mostly too high, most of all in the magnets Fe and FeSn, at 1.7 and 2.6 times the measured."}, "notes": ["BoltzTraP2 interpolated the bands from 249 irreducible k-points. The sums over the Fermi surface are at 300 K, without spin–orbit coupling. The plasma frequency is Drude's, unscreened. All electrons are taken to have one mean free path λ, which isn't calculated. Correlations that make electrons heavier are left out.", "The remaining notes are on the crystal's structure and ground state.", "r²SCAN puts the magnetic metals Cr, Fe and Co too low in energy beside many of their compounds, so one that has been made can seem unstable, most of all where that element is among its competing phases."], "structure": {"cell": {"a": 4.122, "b": 5.844, "c": 12.384}, "sites": [["Ti", "2a", 0, 0, 0], ["Ti", "4i", 0, 0, 0.3395], ["Ti", "4j", 0.5, 0, 0.1684], ["Fe", "4h", 0, 0.2551, 0.5], ["Fe", "8l", 0, 0.248, 0.168], ["Al", "2d", 0.5, 0, 0.5]], "relaxed_in": "r²SCAN", "starting_structure": "a calculated one from the Alexandria database"}, "values": {"plasma_frequency_eV": 3.29, "rms_fermi_velocity_1e5_m_per_s": 4.6, "resistivity_times_mean_free_path_1e-16_ohm_m2": 21.4, "lowest_plasma_frequency_eV": 2.9, "highest_plasma_frequency_eV": 3.61, "resistivity_times_mean_free_path_along_best_axis_1e-16_ohm_m2": 17.8, "resistivity_times_mean_free_path_along_worst_axis_1e-16_ohm_m2": 27.7}, "ground_state": {"method": "r²SCAN", "program": "dft", "energy_above_hull_meV_per_atom": 19, "magnetic_order": "none"}, "notes_on_the_results": {"notes": ["The plasma frequency is 3.61 eV along b, 3.34 along a and 2.90 along c, with a root mean square of 3.29. On their own k-mesh, these sums have 0.24 states per eV and atom at the Fermi level.", "The resistivity times λ is 17.8 × 10⁻¹⁶ Ω m² along b, 20.9 along a and 27.7 along c, with a harmonic mean of 21.4."]}, "run_times": {"this_property": ["r²SCAN single point with band energies, 3 runs (12 atoms, 320 k-points): from 9 s (bands at 93 k-points) to 17 s (bands at 320 k-points) on 16 vCPUs (AMD EPYC), summing to 41 s.", "BoltzTraP2, band interpolation and Boltzmann transport, 2 runs (12 atoms, 6 bands): 5 s (93 irreducible k-points) and 5 s (249 irreducible k-points) on 4 vCPUs (AMD EPYC).", "Together these used 12 vCPU-minutes."]}}